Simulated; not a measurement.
{"formula": "Nb2VRh", "space_group": "P4_2/mmc", "property": "relaxed structure and formation energy", "method": {"name": "r²SCAN", "program": "dft", "known_error": "On magnetic metals in our tests, it missed measured formation enthalpies by 0.08 eV per atom and volumes by 2% on average. Its competing phases and elements may have used any of our builds. Put on one zero, their energies agreed within 0.13 meV per atom in nine of ten, but about one magnetic run in fifty ended in another state."}, "notes": ["A learned potential took the relaxation's first steps, and DFT finished it. No distortion of lower symmetry was looked for, except any that an order of spins or orbitals brings, so the crystal may be unstable against one.", "The hull is built from a list of measured and predicted phases of these elements, in the same method. Most of those were relaxed by a learned potential and then loosely by DFT, which in a few left the potential's cell as it was.", "In our tests the cohesive energies of 22 transition metals missed by 0.4 eV per atom on average, and a compound carries its elements' errors in proportion.", "The states at the Fermi level are averaged over about 0.1 eV.", "The formation energy is relative to bcc Nb, bcc V and fcc Rh.", "Our list of phases has no other structure of this formula, so none was compared."], "caution": "Some of these results are doubtful; see the notes after them.", "structure": {"cell": {"a": 5.054, "c": 5.016}, "sites": [["Nb", "4j", 0.2521, 0, 0], ["V", "2f", 0.5, 0.5, 0.25], ["Rh", "2c", 0, 0.5, 0]], "relaxed_in": "r²SCAN", "before_relaxation": {"source": "a calculated one from the Open Quantum Materials Database", "space_group": "P4_2/mmc", "cell": {"a": 5.081, "c": 5}, "sites": [["Nb", "4j", 0.2523, 0, 0], ["V", "2f", 0.5, 0.5, 0.25], ["Rh", "2c", 0, 0.5, 0]]}}, "values": {"formation_energy_eV_per_atom": -0.268, "energy_above_hull_meV_per_atom": 64, "cohesive_energy_eV_per_atom": 6.01, "band_gap_eV": 0.0, "states_at_fermi_level_per_eV_per_atom": 0.78, "unenhanced_sommerfeld_coefficient_mJ_per_K2_per_mol_of_atoms": 1.83, "density_g_per_cm3": 8.8, "volume_Å3_per_atom": 16.01, "magnetic_order": "antiferromagnetic", "kind_of_order_is_decided_in_this_method": true, "net_moment_μB_per_formula_unit": 0.0, "dimensions_of_bonding": 3, "is_polar": false, "nearest_neighbours_Å": {"Nb–Nb": 2.51, "V–V": 2.51, "Nb–Rh": 2.8}, "neighbours": {"Nb": "6 Nb (1 at 2.51, 1 at 2.55 and 4 at 3.09 Å), 4 Rh (2 at 2.80 and 2 at 2.83 Å) and 4 V at 3.09 Å", "V": "2 V at 2.51 Å (180° apart), 4 Rh at 2.82 Å and 8 Nb at 3.09 Å", "Rh": "8 Nb (4 at 2.80 and 4 at 2.83 Å) and 4 V at 2.82 Å [icosahedron]"}, "lowest_mixture_of_other_formulas": [{"formula": "Nb3Rh", "space_group": "Pm-3n", "share_of_atoms": 0.667, "formation_energy_eV_per_atom": -0.315, "structure_is_from": "the Materials Project"}, {"formula": "V3Rh", "space_group": "Pm-3n", "share_of_atoms": 0.333, "formation_energy_eV_per_atom": -0.365, "structure_is_from": "the Materials Project"}], "energy_above_that_mixture_meV_per_atom": 64}, "notes_on_the_results": {"notes": ["Only some starts reach its moments, and DFT often gives such a metal moments that the real one lacks, so this one's may not be real."]}, "run_times": {"relaxation_and_ground_state": ["The learned potential PET-OMat, first guess at the structure, which DFT may not use (8 atoms): 8 s on 4 vCPUs (Intel Xeon).", "r²SCAN single point, 12 runs: from 11 s (8 atoms, 256 k-points, light settings) to 60 s (16 atoms, 128 k-points, spin-polarised, light settings) on 4 vCPUs (Intel Xeon), summing to 5.4 min.", "r²SCAN single point, 6 runs (16 atoms, spin-polarised, light settings): from 11 s to 36 s (both of those: 128 k-points) on 16 vCPUs, summing to 1.9 min.", "r²SCAN relaxation, 2 runs (8 atoms, 288 k-points): 16 s (5 steps) and 19 s (6 steps) on 4 vCPUs (Intel Xeon).", "r²SCAN relaxation (8 atoms, 288 k-points, spin-polarised, 5 steps): 17 s on 16 vCPUs (Intel Xeon).", "r²SCAN single point with band energies (8 atoms, 686 k-points, bands at 168 k-points, spin-polarised): 24 s on 16 vCPUs (Intel Xeon).", "Together these used 65 vCPU-minutes."]}}